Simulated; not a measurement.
{"formula": "Sr2P7Br", "space_group": "P2_13", "property": "lattice thermal conductivity", "of": {"temperature_K": 300}, "method": {"name": "the phonons' Boltzmann equation with three-phonon, four-phonon and isotope scattering, and wave-like tunnelling between branches, on forces from r²SCAN", "program": "The DFT code, phono3py 4.13 and FourPhonon 1.3, with our own scripts for the force constants", "known_error": "In our tests near 300 K, some in PBEsol, crystals that were too anharmonic for this method or had imaginary modes came out at 0.3 to 4 times the measured value."}, "notes": ["The crystal is taken as perfectly ordered, and any mixing of its elements on one kind of site, as in a solid solution, would usually lower the conductivity, and greatly if their masses differ widely.", "An element's sites are numbered in the order in which the structure lists them.", "Wavevectors q are in the reciprocal axes of the conventional cell.", "The remaining notes are on the crystal's structure and ground state.", "The gap in r²SCAN is typically 20 to 30% too narrow, by our tests."], "caution": "Some of these results are doubtful; see the notes after them.", "values": {"conductivity_W_per_m_K": null}, "structure": {"cell": {"a": 9.892}, "sites": [["Sr", "4a", 0.087, 0.087, 0.087], ["Sr", "4a", 0.3516, 0.3516, 0.3516], ["P", "4a", 0.5356, 0.5356, 0.5356], ["P", "12b", 0.0572, 0.3819, 0.2175], ["P", "12b", 0.1119, 0.77, 0.2021], ["Br", "4a", 0.9039, 0.9039, 0.9039]], "relaxed_in": "r²SCAN", "starting_structure": "a calculated one from the Materials Project"}, "ground_state": {"method": "r²SCAN", "program": "dft", "energy_above_hull_meV_per_atom": 0, "magnetic_order": "none"}, "notes_on_the_results": {"notes": ["The conductivity isn't settled, since at 300 K the calculated widths of its phonons are on average 19.4% of their frequencies, counting none as over 100%, and we trust this perturbation theory only up to 8%. The fitted force constants give no imaginary phonon.", "The solution itself came to 0.27 W/(m K), as a mean over directions. That and the figures below may be far off, and count as no values. In our tests, crystals that were too anharmonic mostly came out at 0.4 to 0.9 times their measured conductivities, but CuI at 4 times. The force constants were fitted to the forces in 36 randomly displaced supercells, with Born charges found by perturbation theory with r²SCAN.", "The heat capacity is 1.51 MJ/(m³ K). In displacements as large as classical thermal motion's, the cubic forces are 17% of the harmonic ones. The strongest bonds set that figure, which says little of a loosely held atom. Over all the modes, most of which carry little heat, the phonons' widths are on average 19.4% of their frequencies. Four-phonon collisions make 19% of the scattering of those that carry the heat.", "Half of the heat is carried by phonons below 101 cm⁻¹, and nine tenths below 284, in a spectrum that reaches 466 and whose widest gap runs from 339 to 424. Half is carried by free paths of over 0.50 nm, in modes that hold 7.9% of the heat capacity. Half is carried by phonons that are faster than 0.56 km/s, and half by those that live longer than 0.93 ps. These medians follow whichever modes still carry the heat, so more scattering can raise them.", "By frequency, 49% of the heat is carried below 100 cm⁻¹, and from there, in steps of 50 cm⁻¹, the shares are 32, 6, 1 and 10%, with 2% above 300. By branch, counted from the lowest at each wavevector, the first 6 carry 2, 1, 1, 1, 1 and 0%, and the other 114 together 95%.", "These are the 8 modes with the largest shares of the heat on this mesh of 125 wavevectors, each with its number of equivalent wavevectors, its frequency, speed and lifetime, and their joint share: branch 30 at q = (2/5, 1/5, 1/5), ×24, 98 cm⁻¹, 1.1 km/s, 1.3 ps, 4.1%; branch 29 at q = (2/5, 2/5, 1/5), ×24, 97 cm⁻¹, 1.2 km/s, 0.98 ps, 4.0%; branch 28 at q = (2/5, 2/5, 2/5), ×8, 86 cm⁻¹, 1.5 km/s, 1.2 ps, 2.5%; branch 25 at q = (2/5, 2/5, 0), ×12, 80 cm⁻¹, 1.4 km/s, 0.77 ps, 2.3%; branch 28 at q = (2/5, 2/5, 1/5), ×24, 90 cm⁻¹, 1.0 km/s, 0.60 ps, 1.7%; branch 26 at q = (2/5, 1/5, 0), ×12, 83 cm⁻¹, 1.3 km/s, 0.71 ps, 1.7%; branch 27 at q = (2/5, 2/5, 1/5), ×24, 85 cm⁻¹, 0.70 km/s, 1.2 ps, 1.7%; branch 30 at q = (2/5, 2/5, 0), ×12, 99 cm⁻¹, 0.93 km/s, 1.3 ps, 1.6%. The modes nearest Γ also stand for the longer waves that the mesh misses, so their shares, and those of the lowest frequencies, depend on the mesh. The four-phonon rates are sampled at random, so the lifetime and share of a mode that is scattered mostly that way can be far off.", "It would be 4% higher without four-phonon scattering, the same with one isotope of each element, and the same by relaxation times, which treat every collision as resisting the flow. Tunnelling between modes gives 88% of it, or 0.23 W/(m K), which is left out of the shares of the heat above. In grains of 100 nm, whose walls scatter every phonon, it is 0.27 W/(m K), or 100% as much. That includes 0.23 W/(m K) of tunnelling, which was calculated again with the walls' scattering added to the modes' widths. Of the heat in those grains, tunnelling aside, half is carried below 101 cm⁻¹ and nine tenths below 284, and the lowest three branches carry 4%. Tunnelling isn't calculated again for the mean values without four-phonon scattering and with one isotope of each element, but is held at 0.23 W/(m K).", "By the fitted force constants, the lowest optical mode at Γ is 19 cm⁻¹, with 55% of its kinetic energy on Sr (54% on Sr2) and 38% on Br; and the lowest mode of the waves that double the cell, at R, is 14 cm⁻¹, with 55% of its kinetic energy on Sr (51% on Sr2), 30% on Br and 15% on P. Under 40 cm⁻¹ the fit can be off by tens of cm⁻¹, and can hide a weak instability. A mode can be low because its atoms are heavy, so these shares needn't show which atom is held most loosely.", "At 300 K its phonons are strongly damped. Heat then also shifts their frequencies, which is left out, and can change the value by a third or more.", "A separate calculation of its harmonic spectrum, by frozen waves, found no imaginary mode at its own wavevectors."]}, "run_times": {"this_property": ["Drawing of randomly displaced supercells: 2 s on 4 vCPUs (AMD EPYC).", "r²SCAN single point, 40 runs: from 9 s (120 atoms, 1 k-point) to 42 s (200 atoms, 2 k-points) on 16 vCPUs (AMD EPYC), summing to 15 min.", "r²SCAN DFPT permittivity and Born charges with their ground state (40 atoms, 3×3×3 k-mesh, further k-points of its own for the field's response): 36 s on 16 vCPUs (AMD EPYC).", "phono3py and FourPhonon, phonon Boltzmann transport with three-phonon scattering and randomly sampled four-phonon processes, after a fit of force constants to given forces (40 atoms, 125 three-phonon q-points): 2.5 min on 16 vCPUs (AMD EPYC).", "Together these used 4.8 vCPU-hours."]}}